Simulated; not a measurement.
{"formula": "Pb(HF2)2", "space_group": "Fddd", "property": "Bader charges", "method": {"name": "r²SCAN, with Bader's analysis of the density", "program": "our DFT code", "known_error": "In our tests on over 100 crystals, our DFT code's and VASP's mean charges of an element differed by 0.01 e in the median, and by about 0.3 e at most, in perchlorates, where our DFT code's match a calculation with all the electrons."}, "notes": ["A Bader charge is not an oxidation state: in a salt it's usually smaller, and in an alloy it also counts how the atoms share the space.", "Our own script averages the atoms' charges, and gives any maximum of the density on a bond between two like atoms of a non-metal or metalloid to those atoms.", "The values leave out spin–orbit coupling.", "The remaining notes are on the crystal's structure and ground state.", "Without spin–orbit coupling, the gap in r²SCAN of a halide of Tl or Pb is typically about 10% too narrow.", "With spin–orbit coupling a gap in r²SCAN is usually too narrow, so it needn't be nearer the real one than the gap without."], "structure": {"origin_choice": 2, "cell": {"a": 5.745, "b": 10.953, "c": 11.526}, "sites": [["Pb", "8a", 0.125, 0.125, 0.125], ["H", "16g", 0.125, 0.125, 0.5017], ["F", "32h", 0.0269, 0.3084, 0.9965]], "relaxed_in": "r²SCAN", "starting_structure": "a calculated one, made by putting other elements into a structure from the Materials Project or the Crystallography Open Database and relaxing it with the learned potential PET-OMat"}, "values": {"mean_charges_e": {"Pb": 1.68, "H": 0.74, "F": -0.79}, "mean_basin_volumes_Å3": {"Pb": 20.6, "H": 0.9, "F": 16.9}}, "ground_state": {"method": "r²SCAN", "program": "our DFT code", "energy_above_hull_meV_per_atom": 0, "magnetic_order": "none"}, "run_times": {"this_property": ["Our DFT code, r²SCAN single point with Bader charges (14 atoms, 240 k-points): 25 s on 4 vCPUs (Intel Xeon)."]}}